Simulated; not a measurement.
{"material": "amorphous SiO₂/largely crystalline HfO₂ with an oxide layer of 75% Sn and 25% Sc", "family": "dipole layers between amorphous silica and largely crystalline hafnia", "design": {"dopant": "Sc", "codopant": "Sn", "share": 75}, "added_cations_1e14_per_cm2": {"Sc": 1.81, "Sn": 5.44}, "method": "Learned potentials made this structure. NEP89 quenched the two films, and PET-MAD relaxed them, and then, with every mass set to 25 u, melted the middle of the stack at 5000 K, held it at 3200 K for 4.5 ps, cooled it to 1400 K in 9 ps and then to 100 K, and relaxed it. r²SCAN at 500 eV (PAW, Γ point, dipole correction) then relaxed it for up to 12 steps, towards 0.12 eV/Å. Atoms tagged 0 stayed where the potentials put them, and those tagged 2 moved as one body. The undoped stacks' and crystalline oxides' values were calculated beforehand in the DFT code, with the same PAW files. A threshold shift is the vacuum step of a blank, which is the same stack with a layer of HfO₂, less this stack's.", "check_against_measurements": "This method missed its check: for six elements, differences between mean shifts were 0.32 V off, where 0.25 was allowed and predicting no change gives 0.44. That supports a large change's direction, and not its size. The other quantities are unchecked. Measured with Sc alone, in other stacks: −0.05 V for a whole film of its oxide, with fixed charge taken out (Adachi et al., ECS Transactions 11(4), 157, 2007). No measured shift was compared for Sn.", "limits": "There is no silicon channel, gate metal or fixed charge, and the layer was put at the interface by hand. The potentials have no explicit long-range electrostatics. PET-MAD's energies favour large dipoles more than r²SCAN's do, so it probably exaggerates differences between layers. The slab's free faces can set its gap. The melt's height is fixed by an assumed volume for each oxide, which the added thickness mostly repeats.", "note": "This is one small glass. Its step scatters from glass to glass by 0.6 to 1.2 V, depending on the layer, so only the mean of many is a prediction. A state's shares are as the DFT code divides it among the atoms, and another division would give other shares.", "zero_of_the_shifts": "The blank only adds HfO₂ to HfO₂, which should shift nothing, yet its vacuum step lies 0.26 ± 0.05 V from that of the stack with no layer, for an unknown cause. So the zero of these shifts is unsure by about that much, and those from the blank were mostly more negative than the measured ones. This layer's mean shift is negative from the blank and positive from the stack with no layer, so the calculation doesn't show which way it moves a threshold.", "threshold_shift_of_all_cells_V": {"mean": -0.063, "standard_error": 0.071, "cells": 120, "mean_from_the_stack_with_no_layer": 0.221}, "r2SCAN": {"vacuum_step_hafnia_less_silica_eV": -0.971, "slab_gap_eV": 3.212, "highest_filled_state_shares": {"Si": 0.0, "O": 0.94, "Hf": 0.05, "Sn": 0.0, "Sc": 0.0}, "lowest_empty_state_shares": {"Si": 0.04, "O": 0.61, "Hf": 0.03, "Sn": 0.3, "Sc": 0.02}, "threshold_shift_V": -0.63, "largest_force_left_eV_per_angstrom": 0.105, "dopants": {"Sc": {"effective_coordination_number": 3.67, "oxygen_bond_angstrom": 1.984, "share_of_its_oxygens_on_Si": 0.62, "share_of_its_oxygens_on_Hf": 0.0}, "Sn": {"effective_coordination_number": 4.77, "oxygen_bond_angstrom": 2.006, "share_of_its_oxygens_on_Si": 0.39, "share_of_its_oxygens_on_Hf": 0.43}}, "Si_O_Si_bridges": 40, "oxygens_on_one_Si": 16, "O_O_bonds": 0}, "structure_from_the_learned_potentials": {"cell_angstrom": [10.5, 10.5, 29.0], "elements": "Si Si Si Si O Si O O O O O O O O Si O Si O O O O Si Si O Si O Si Si O Si O Si O O Si O O Si Si O Si O O O Si O Si O O O O O O O O Si O O O Si O O O O O O Si O O O Si O O O O Hf Hf Hf O O Hf O Hf O Hf O O Hf O O Hf Hf O O Hf Hf O O Hf Hf O O O O Hf O O Hf O Hf O O Hf O O O O O O O Hf O O O O Hf Hf O O O O O Hf Hf O O O O O O O O Hf Hf O O O Sn O O Sn Sn O O Sn O O O Sn Sc O O O Sn O Sc O", "tags": "10110101010010101001100110010000001010010001110011011111001011010101111012222222211112211112212111111122111221212121221211121121221112221212222211111111111111111111111", "positions_angstrom": [[6.421, 8.269, 12.969], [0.029, 0.477, 6.167], [5.461, 1.146, 10.905], [1.977, 2.212, 9.934], [0.359, 4.674, 5.528], [9.931, 3.509, 10.614], [9.82, 3.483, 7.55], [6.972, 0.766, 11.234], [0.684, 6.24, 7.737], [9.362, 0.154, 12.061], [0.181, 1.954, 5.515], [3.672, 9.9, 7.819], [0.22, 7.347, 9.973], [10.15, 7.222, 5.539], [4.524, 3.769, 9.467], [7.643, 7.976, 5.616], [10.358, 6.041, 9.115], [6.54, 6.491, 7.415], [8.519, 3.264, 5.247], [4.687, 10.436, 10.132], [0.363, 2.291, 10.051], [5.299, 6.483, 8.426], [2.772, 0.63, 7.218], [2.84, 9.009, 16.838], [8.099, 10.098, 11.242], [7.267, 3.893, 7.469], [9.726, 9.904, 8.688], [1.618, 9.239, 15.848], [4.418, 3.445, 7.918], [9.18, 8.419, 6.043], [9.658, 9.838, 5.367], [4.358, 3.107, 6.348], [4.987, 6.878, 5.336], [2.139, 1.494, 8.446], [0.912, 4.258, 15.164], [1.559, 10.446, 6.375], [2.158, 6.534, 12.971], [0.732, 6.16, 6.107], [6.57, 6.749, 5.826], [2.768, 8.522, 9.934], [3.713, 6.039, 5.999], [9.44, 8.628, 7.662], [3.912, 6.239, 7.603], [5.391, 2.575, 10.139], [4.083, 9.197, 9.245], [10.292, 7.39, 13.975], [8.556, 4.02, 8.424], [9.779, 0.637, 7.611], [7.474, 8.7, 11.783], [5.088, 7.538, 12.318], [2.232, 6.563, 5.606], [0.25, 4.828, 10.139], [5.224, 5.259, 9.556], [1.074, 8.726, 11.958], [8.501, 3.304, 9.852], [1.206, 8.57, 10.363], [7.074, 5.351, 5.176], [8.817, 5.601, 8.747], [2.593, 5.123, 18.264], [9.993, 3.36, 5.938], [9.741, 3.284, 12.169], [6.696, 2.619, 14.097], [3.708, 4.437, 5.651], [0.6, 9.835, 9.536], [3.584, 1.677, 6.259], [9.88, 4.661, 14.653], [7.146, 3.866, 5.844], [2.966, 3.523, 9.975], [5.161, 7.988, 9.065], [8.476, 9.929, 9.674], [1.195, 7.795, 13.299], [5.812, 2.971, 5.614], [0.812, 0.191, 20.145], [0.822, 6.609, 23.771], [7.826, 6.609, 23.764], [4.325, 10.49, 22.294], [6.074, 2.655, 23.394], [7.825, 10.492, 22.295], [6.075, 4.125, 22.001], [9.577, 6.654, 21.808], [9.574, 2.654, 23.401], [4.315, 0.107, 20.089], [4.401, 9.403, 18.094], [9.282, 3.498, 19.118], [9.711, 6.596, 15.726], [6.076, 6.653, 21.808], [9.575, 4.126, 22.01], [4.489, 4.216, 18.297], [4.066, 7.734, 19.136], [4.419, 5.433, 20.166], [7.453, 9.286, 17.525], [7.825, 5.24, 22.291], [7.821, 3.802, 23.821], [9.685, 5.559, 17.584], [0.825, 5.242, 22.297], [7.873, 4.571, 18.051], [8.073, 7.606, 16.529], [6.367, 8.641, 19.169], [0.638, 4.441, 18.441], [2.628, 1.416, 19.74], [1.146, 2.674, 19.346], [5.896, 0.363, 17.919], [2.571, 1.406, 21.811], [2.574, 9.378, 22.01], [9.716, 1.688, 19.748], [8.066, 0.035, 16.088], [7.654, 5.2, 15.85], [0.823, 10.492, 22.297], [6.076, 1.402, 21.811], [5.993, 6.809, 19.697], [2.571, 6.656, 21.813], [8.529, 2.902, 16.669], [4.325, 5.241, 22.292], [0.937, 3.138, 16.469], [4.326, 6.607, 23.767], [2.982, 0.754, 17.883], [9.574, 9.377, 22.005], [4.326, 3.8, 23.819], [3.904, 3.23, 16.745], [6.076, 9.374, 22.004], [5.966, 1.484, 19.558], [7.86, 0.871, 19.997], [7.574, 5.554, 19.873], [0.824, 1.36, 23.772], [0.297, 8.522, 16.545], [0.242, 9.259, 18.552], [2.574, 2.654, 23.397], [1.761, 3.377, 14.079], [7.823, 9.051, 23.822], [0.822, 9.052, 23.822], [8.948, 8.842, 18.805], [4.151, 2.715, 19.65], [2.558, 6.542, 19.746], [2.573, 7.905, 23.398], [4.325, 9.049, 23.821], [0.825, 3.802, 23.824], [10.126, 0.735, 18.008], [7.825, 1.36, 23.77], [5.628, 8.551, 16.662], [4.324, 1.358, 23.766], [2.575, 4.127, 22.008], [9.574, 1.405, 21.814], [6.075, 7.903, 23.394], [9.574, 7.904, 23.394], [2.142, 1.713, 11.579], [1.161, 0.385, 15.748], [4.209, 4.356, 12.49], [6.278, 6.785, 15.822], [9.646, 1.951, 14.372], [1.96, 8.789, 14.353], [2.599, 1.858, 16.238], [8.23, 3.525, 14.771], [6.004, 9.635, 13.727], [3.688, 1.465, 14.595], [4.06, 6.162, 13.267], [1.2, 5.69, 15.819], [0.881, 5.342, 20.177], [4.582, 6.026, 15.142], [9.599, 1.224, 16.189], [0.031, 1.548, 12.604], [4.803, 1.399, 12.373], [6.383, 3.223, 18.584], [1.335, 7.993, 19.448], [3.343, 2.683, 12.96], [5.93, 5.758, 17.807], [5.726, 0.937, 14.224], [7.057, 7.201, 14.003]]}, "structure_after_r2SCAN": {"cell_angstrom": [10.5, 10.5, 29.0], "elements": "Si Si Si Si O Si O O O O O O O O Si O Si O O O O Si Si O Si O Si Si O Si O Si O O Si O O Si Si O Si O O O Si O Si O O O O O O O O Si O O O Si O O O O O O Si O O O Si O O O O Hf Hf Hf O O Hf O Hf O Hf O O Hf O O Hf Hf O O Hf Hf O O Hf Hf O O O O Hf O O Hf O Hf O O Hf O O O O O O O Hf O O O O Hf Hf O O O O O Hf Hf O O O O O O O O Hf Hf O O O Sn O O Sn Sn O O Sn O O O Sn Sc O O O Sn O Sc O", "tags": "10110101010010101001100110010000001010010001110011011111001011010101111012222222211112211112212111111122111221212121221211121121221112221212222211111111111111111111111", "positions_angstrom": [[6.761, 8.151, 13.066], [0.029, 0.477, 6.167], [5.62, 1.11, 10.782], [2.063, 2.174, 9.953], [0.359, 4.674, 5.528], [9.946, 3.542, 10.669], [9.82, 3.483, 7.55], [7.045, 0.668, 11.383], [0.684, 6.24, 7.737], [9.55, 0.167, 11.973], [0.181, 1.954, 5.515], [3.672, 9.9, 7.819], [0.249, 7.369, 9.956], [10.15, 7.222, 5.539], [4.644, 3.733, 9.458], [7.643, 7.976, 5.616], [10.357, 6.055, 9.121], [6.54, 6.491, 7.415], [8.519, 3.264, 5.247], [4.854, 10.413, 10.018], [0.461, 2.358, 10.154], [5.299, 6.483, 8.426], [2.772, 0.63, 7.218], [3.741, 8.888, 16.523], [8.254, 10.06, 11.276], [7.267, 3.893, 7.469], [9.726, 9.904, 8.688], [2.377, 9.061, 15.731], [4.418, 3.445, 7.918], [9.18, 8.419, 6.043], [9.658, 9.838, 5.367], [4.358, 3.107, 6.348], [4.987, 6.878, 5.336], [2.139, 1.494, 8.446], [1.35, 4.031, 15.091], [1.559, 10.446, 6.375], [2.58, 6.494, 12.742], [0.732, 6.16, 6.107], [6.57, 6.749, 5.826], [2.817, 8.55, 9.9], [3.713, 6.039, 5.999], [9.44, 8.628, 7.662], [3.912, 6.239, 7.603], [5.609, 2.536, 10.007], [4.135, 9.194, 9.212], [10.81, 7.255, 14.007], [8.556, 4.02, 8.424], [9.779, 0.637, 7.611], [7.758, 8.634, 11.845], [5.445, 7.425, 12.394], [2.232, 6.563, 5.606], [0.242, 4.864, 10.172], [5.28, 5.245, 9.539], [1.238, 8.683, 11.94], [8.55, 3.294, 9.854], [1.258, 8.575, 10.34], [7.074, 5.351, 5.176], [8.817, 5.601, 8.747], [3.27, 4.931, 18.29], [9.993, 3.36, 5.938], [9.753, 3.27, 12.221], [7.205, 2.348, 14.06], [3.708, 4.437, 5.651], [0.606, 9.835, 9.534], [3.584, 1.677, 6.259], [10.296, 4.513, 14.811], [7.146, 3.866, 5.844], [3.124, 3.436, 10.061], [5.194, 7.979, 9.053], [8.471, 9.962, 9.665], [1.618, 7.712, 13.2], [5.812, 2.971, 5.614], [1.511, -0.021, 20.186], [1.54, 6.386, 23.81], [8.544, 6.385, 23.803], [5.043, 10.266, 22.332], [6.792, 2.431, 23.433], [8.543, 10.268, 22.334], [6.793, 3.902, 22.04], [10.295, 6.43, 21.847], [10.292, 2.431, 23.439], [5.027, -0.13, 20.111], [5.084, 9.155, 18.049], [9.978, 3.267, 19.124], [10.547, 6.531, 15.836], [6.794, 6.429, 21.847], [10.293, 3.902, 22.049], [5.168, 3.972, 18.389], [4.846, 7.511, 19.143], [5.095, 5.2, 20.212], [8.19, 8.926, 17.538], [8.543, 5.016, 22.33], [8.539, 3.579, 23.86], [10.379, 5.261, 17.532], [1.543, 5.018, 22.335], [8.512, 4.31, 18.045], [8.728, 7.193, 16.514], [7.233, 8.369, 19.269], [1.315, 4.235, 18.534], [3.336, 1.176, 19.796], [1.887, 2.486, 19.398], [6.622, 0.049, 17.937], [3.289, 1.182, 21.85], [3.292, 9.154, 22.049], [10.419, 1.483, 19.793], [9.074, -0.43, 16.202], [7.856, 4.707, 15.945], [1.541, 10.269, 22.336], [6.794, 1.179, 21.85], [6.726, 6.573, 19.744], [3.289, 6.433, 21.852], [9.116, 2.621, 16.68], [5.043, 5.017, 22.331], [1.55, 2.892, 16.356], [5.044, 6.383, 23.805], [3.567, 0.432, 17.937], [10.292, 9.153, 22.044], [5.044, 3.576, 23.858], [4.546, 2.911, 16.888], [6.794, 9.151, 22.043], [6.682, 1.198, 19.572], [8.588, 0.628, 20.017], [8.279, 5.284, 19.892], [1.542, 1.136, 23.81], [1.179, 8.235, 16.535], [1.027, 9.142, 18.507], [3.292, 2.43, 23.436], [1.866, 3.248, 13.756], [8.541, 8.827, 23.86], [1.54, 8.828, 23.861], [9.803, 8.516, 18.717], [4.864, 2.455, 19.712], [3.294, 6.353, 19.769], [3.291, 7.681, 23.437], [5.043, 8.826, 23.859], [1.543, 3.579, 23.863], [10.898, 0.616, 18.039], [8.543, 1.136, 23.809], [6.351, 8.21, 16.753], [5.042, 1.134, 23.804], [3.293, 3.903, 22.046], [10.292, 1.182, 21.853], [6.793, 7.679, 23.433], [10.292, 7.68, 23.433], [2.285, 1.558, 11.512], [1.821, 0.16, 15.78], [4.512, 4.253, 12.541], [6.83, 6.46, 15.83], [10.131, 1.744, 14.378], [2.511, 8.666, 14.19], [3.223, 1.615, 16.32], [8.7, 3.276, 14.795], [6.336, 9.511, 13.841], [4.061, 1.51, 14.513], [4.405, 6.059, 13.336], [1.902, 5.437, 15.612], [1.57, 5.214, 20.202], [5.028, 5.888, 15.17], [10.295, 1.054, 16.213], [0.253, 1.554, 12.502], [4.878, 1.357, 12.195], [7.067, 2.951, 18.622], [2.256, 7.911, 19.293], [3.511, 2.625, 12.86], [6.556, 5.512, 17.901], [6.015, 0.881, 13.867], [7.464, 7.065, 14.029]]}, "run_times": ["melt and quench of 2 cells with the learned potential PET-MAD, 64 runs (167 atoms): 2,119 to 5,516 s each on 4 vCPUs (AMD EPYC, Intel Xeon).", "r²SCAN relaxation, 127 runs (167 atoms): 116 to 1,240 s each on 16 vCPUs (AMD EPYC, Intel Xeon).", "HSE06 single point, 4 runs (167 atoms): 439 to 842 s each on 16 vCPUs (AMD EPYC, Intel Xeon)."]}